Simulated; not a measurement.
{"formula": "Ba3CaRu2O9", "space_group": "P-3m1", "property": "band gap", "method": {"name": "HSE06, without phonons or spin–orbit coupling", "program": "dft", "known_error": "In our one test on a magnet of a 4d or 5d metal HSE06's gap was about 2 eV wider than the measured one, and in 44 magnetic insulators of 3d metals it missed by 0.7 eV on average."}, "notes": ["Excitations within a partly filled d shell can absorb light far below this gap.", "The remaining notes are on the crystal's structure and ground state.", "r²SCAN can choose the wrong magnetic order, or give one to a crystal that really has none."], "caution": "The crystal's structure or ground state is in some doubt; see the notes after the results.", "structure": {"cell": {"a": 5.813, "c": 7.162}, "sites": [["Ba", "1a", 0, 0, 0], ["Ba", "2d", "1/3", "2/3", 0.3287], ["Ca", "1b", 0, 0, 0.5], ["Ru", "2d", "1/3", "2/3", 0.8381], ["O", "3e", 0.5, 0, 0], ["O", "6i", 0.1793, 0.8207, 0.687]], "relaxed_in": "r²SCAN", "starting_structure": "a calculated one from the Materials Project"}, "values": {"band_gap_eV": 2.57, "gap_type": "indirect", "valence_top_at": "L", "conduction_bottom_at": "M", "least_direct_gap_eV": 2.63, "least_direct_gap_at": "L"}, "ground_state": {"method": "r²SCAN", "program": "dft", "energy_above_hull_meV_per_atom": 0, "band_gap_eV": 1.25, "magnetic_order": "antiferromagnetic"}, "notes_on_the_results": {"notes": ["The remaining notes are on the crystal's structure and ground state.", "The ground state leaves out spin–orbit coupling, which is strong on Ru, and can change or remove the moments, and with them the order and any gap."]}, "run_times": {"this_property": ["HSE06 single point with band energies (15 atoms, 36 k-points, bands at 1 k-point, spin-polarised): 52 s on 16 vCPUs (AMD EPYC)."]}}